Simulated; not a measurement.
{"formula": "Sr2Ta2O7", "space_group": "Fd-3m", "property": "Seebeck coefficient against doping and temperature", "of": {"carriers": "electrons"}, "method": {"name": "Boltzmann equation at a constant relaxation time, on r²SCAN's bands with spin–orbit coupling", "program": "The DFT code and BoltzTraP2 26.3.1", "known_error": "In our only tests with gaps over 1 eV in r²SCAN, on three oxides and TiCoSb, whose gaps reach 2.2 eV, it fell short of all 14 measured coefficients, typically by a third."}, "notes": ["BoltzTraP2 interpolated the bands from 27 k-points that symmetry leaves distinct, and misses further points near the edges by about 1 meV.", "Each mass is that of one parabolic band with as many electrons and the same conductivity or Seebeck coefficient.", "While one sign of carrier conducts, the coefficient depends on how the relaxation time changes with energy, and not on its length. The second set of values has scattering in proportion to the density of states, which in doped crystals missed measurements by more, nearly always falling short, and sometimes had the wrong sign.", "Doping only moves the Fermi level in the static crystal's bands, which is crude at 10²¹ per cm³. Phonon drag and polarons are left out, and whether the crystal can be so doped or so heated isn't calculated.", "The remaining notes are on the crystal's structure and ground state.", "The gap in r²SCAN is typically 20 to 30% too narrow, by our tests."], "caution": "The crystal's structure or ground state is in some doubt; see the notes after the results.", "values": {"net_doping_per_cm3": [1e+18, 1e+19, 1e+20, 1e+21], "seebeck_coefficient_microvolt_per_K": {"300 K": [-550, -354, -178, -73], "600 K": [-677, -480, -288, -124], "900 K": [-741, -543, -347, -162]}, "seebeck_coefficient_with_scattering_by_density_of_states_microvolt_per_K": {"300 K": [-472, -277, -99, 15], "600 K": [-585, -387, -194, -35], "900 K": [-658, -460, -264, -85]}, "conductivity_over_relaxation_time_1e18_per_ohm_m_s": {"300 K": [0.026, 0.26, 2.3, 14], "600 K": [0.016, 0.16, 1.5, 10], "900 K": [0.0098, 0.098, 0.95, 7.6]}, "fermi_level_above_the_conduction_band_bottom_eV": {"300 K": [-0.1, -0.04, 0.03, 0.15], "600 K": [-0.28, -0.16, -0.04, 0.11], "900 K": [-0.5, -0.32, -0.14, 0.06]}, "conductivity_mass_in_electron_masses": {"300 K": [1.1, 1.1, 1.2, 2.0], "600 K": [1.8, 1.8, 1.9, 2.7], "900 K": [2.9, 2.9, 3.0, 3.7]}, "seebeck_mass_in_electron_masses": {"300 K": [1.6, 1.6, 1.7, 2.5], "600 K": [2.1, 2.1, 2.1, 2.4], "900 K": [2.3, 2.3, 2.3, 2.3]}, "highest_power_factor_over_relaxation_time_1e10_W_per_m_K2_s": {"300 K": 8.6, "600 K": 18, "900 K": 20}, "doping_at_that_power_factor_per_cm3": {"300 K": 5e+20, "600 K": 5e+20, "900 K": 7e+20}, "seebeck_coefficient_at_that_power_factor_microvolt_per_K": {"300 K": -99, "600 K": -166, "900 K": -185}, "with_a_coefficient_of_at_least_100_microvolt_per_K": {"highest_power_factor_over_relaxation_time_1e10_W_per_m_K2_s": {"300 K": 8.6}, "doping_at_that_power_factor_per_cm3": {"300 K": 5e+20}, "seebeck_coefficient_at_that_power_factor_microvolt_per_K": {"300 K": -100}}, "gap_of_these_bands_eV": 2.01}, "structure": {"origin_choice": 2, "cell": {"a": 10.64}, "sites": [["Sr", "16c", 0, 0, 0], ["Ta", "16d", 0.5, 0.5, 0.5], ["O", "8a", 0.125, 0.125, 0.125], ["O", "48f", 0.4378, 0.125, 0.125]], "relaxed_in": "r²SCAN", "starting_structure": "a guess, made by putting other elements into another crystal's structure, and relaxing or resizing it with learned potentials"}, "ground_state": {"method": "r²SCAN", "program": "dft", "energy_above_hull_meV_per_atom": 56, "magnetic_order": "none"}, "notes_on_the_results": {"notes": ["The bands have a gap of 2.01 eV, against a gap of 2.07 eV without spin–orbit coupling.", "Within 0.3 eV of their bottom, the conduction bands have minima at Γ (one valley, shared by 2 bands) and at Γ (one valley, 0.18 eV higher).", "The highest power factor is sought among the dopings of 10¹⁷ to 10²¹ per cm³ that give the coefficient the carriers' own sign, and leave the Fermi level within 0.5 eV of the gap. At 300 K its coefficient is under 100 μV/K in size, so the carriers' own conduction of heat would leave a poor thermoelectric.", "The remaining notes are on the crystal's structure and ground state.", "The crystal lies 56 meV per atom above another structure of this formula, one from the Materials Project in space group Cmc2_1."]}, "run_times": {"this_property": ["r²SCAN+SOC single point with band energies, 3 runs (22 atoms, 3×3×3 k-mesh): from 9 s (bands at 2 k-points) to 22 s (bands at 35 k-points) on 16 vCPUs (Intel Xeon), summing to 50 s.", "BoltzTraP2, band interpolation and Boltzmann transport (22 atoms, 12 bands, 27 irreducible k-points): 5 s on 4 vCPUs (AMD EPYC).", "BoltzTraP2, band interpolation and search for valleys (22 atoms, 12 bands, 27 irreducible k-points): 3 s on 4 vCPUs (AMD EPYC).", "Together these used 14 vCPU-minutes."]}}